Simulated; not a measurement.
{"formula": "GdIr2Si2", "space_group": "P4/nmm", "property": "magnetic moments under pressure", "method": {"name": "r²SCAN, from cells of slightly less and more volume with the shape and atoms relaxed, at 0 K", "program": "dft", "known_error": "In our tests of r²SCAN on three strongly magnetic metals, the net moment's fall with pressure was within 12% of the measured one in two of them, but three times too small in YFe₂, and in 29 crystals whose d ln m/d ln V was 1 or more, another meta-GGA found no magnetic order in half, and typically differed by a factor of two in the rest."}, "notes": ["The values leave out spin–orbit coupling.", "The remaining notes are on the crystal's structure and ground state.", "r²SCAN can choose the wrong magnetic order in a metal."], "caution": "The crystal's structure or ground state is in some doubt; see the notes after the results.", "values": {"log_moment_slope_with_log_volume": 0.03, "hydrostatic_bulk_modulus_GPa": 191}, "structure": {"origin_choice": 2, "cell": {"a": 4.126, "c": 9.828}, "sites": [["Gd", "2c", 0.25, 0.25, 0.2547], ["Ir", "2a", 0.75, 0.25, 0], ["Ir", "2c", 0.25, 0.25, 0.6281], ["Si", "2b", 0.75, 0.25, 0.5], ["Si", "2c", 0.25, 0.25, 0.87]], "relaxed_in": "r²SCAN", "starting_structure": "a calculated one from the Open Quantum Materials Database"}, "ground_state": {"method": "r²SCAN", "program": "dft", "energy_above_hull_meV_per_atom": 32, "magnetic_order": "antiferromagnetic"}, "notes_on_the_results": {"notes": ["With 2% less and more volume (steps of 0.02 in ln V), and the shape and atoms relaxed, in the same magnetic order, the pressure changes by +3.99 and −3.64 GPa, which is a bulk modulus of 191 GPa. Each 1% of volume changes a by 0.34% and c by 0.33%.", "The integral of the spin density's size, which is 1.48 μB per atom, changes by −0.06% when squeezed and by +0.06% when stretched, so d ln m/d ln V is 0.03.", "The remaining notes are on the crystal's structure and ground state.", "The crystal lies 32 meV per atom above another structure of this formula, one from the Materials Project in space group I4/mmm."]}, "run_times": {"this_property": ["r²SCAN relaxation in a fixed cell, 5 runs (10 atoms, 576 k-points, spin-polarised): from 22 s (1 step) to 52 s (4 steps) on 16 vCPUs (AMD EPYC), summing to 3.1 min."]}}